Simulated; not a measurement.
{"material": "Ba₀.₅Sr₀.₅TiO₃/YInO₃ on Ba₀.₅Sr₀.₅TiO₃(001)", "family": "junctions of perovskite oxides", "design": {"substrate": "Ba0.5Sr0.5TiO3", "face": "001", "first": "Ba0.5Sr0.5TiO3", "second": "YInO3"}, "junction": "Ba₀.₅Sr₀.₅TiO₃/YInO₃ on Ba₀.₅Sr₀.₅TiO₃(001)", "structure": "perovskite", "substrate": "Ba₀.₅Sr₀.₅TiO₃", "face": "(001)", "method": {"program": "dft", "version": "0.2.0 for most permittivities and relaxations of superlattices", "settings": "PAW at 520 eV. Each layer is relaxed in r²SCAN as a strained bulk crystal. Its band edges are those of a dielectric-dependent hybrid, which is PBE0 with its share of exact exchange set once to the inverse of the layer's electronic permittivity in r²SCAN. r²SCAN adds the shifts from a finer k-mesh and from spin–orbit coupling. The potentials at the atoms of an r²SCAN superlattice line up the two layers, whose middles are held while the interfaces relax, and the barriers are the mean of its two interfaces'."}, "check_against_measurements": {"summary": "The barrier for holes was compared with five measured junctions (Schafranek et al., 2011; Treske et al., 2015; Baniecki et al., 2017; Kim et al., 2019; Hoffmann et al., 2026), which are too few for a verdict. Two of the five are photoemission values that their authors think 0.3 and 0.4 eV too small, and two more junctions were left out since laboratories disagree. Its mean error was 0.58 eV in a value, more than the measured values' mean size of 0.34 eV, and 0.43 eV in a change between two junctions, which beats predicting no change (0.73 eV) only through one of the five. Two barriers calculated as 1.1 eV were measured as 0.16 and 0.30 eV, and one calculated as −0.54 eV as 0.15 eV. HSE06, which hadn't been chosen beforehand, did better on the same five, with 0.37 eV in a value and 0.16 eV in a change. The barrier for electrons did worse than predicting no change, with a mean error of 1.2 eV on six junctions, whose values were derived from valence offsets and gaps, or from tunnelling fits that their authors call underestimates (Kim et al., 2017 and 2019; Cho et al., 2021). Alloys and the gaps are unchecked.", "properties": {"barrier for holes": {"bar": "missed, with too few cases, an error in a change of 0.43 eV, against a bar of 0.35 and 0.73 for predicting no change, and an error in a value of 0.58 eV, against a bar of 0.17", "least_change_taken_as_resolved": "0.75 eV"}}, "failed": {"barrier for electrons": "an error in a change of 0.83 eV, against a bar of 0.13 and 0.27 for predicting no change"}}, "warnings": "An alloy is one small ordered cell, the interfaces are undoped, and the atoms don't vibrate. Whether a layer could be grown, or would relax its strain, separate or take another structure, is untested. Each bulk layer keeps a centre of inversion, so a ferroelectric is calculated unpolarised. The superlattice's free planes can polarise. In five junctions with a titanate, barring their moves in the plane changed the r²SCAN line-up by up to 0.05 eV. Relaxed in the DFT code's r²SCAN, eleven alloys' lattice constants lay from 0.1% below to 0.8% above the interpolated ones, so an alloy's strains can be out by that much. Two B cations in equal amounts are in rock-salt order, whose gap may be far from a random alloy's. The layers share an AO plane at one interface and a BO₂ plane at the other, and the barriers are the mean of the two. Those planes leave no charge even where the cations' valences differ, so any electron gas is left out.", "definitions": "The barrier for electrons is the second layer's conduction edge less the first's, and that for holes is the first's valence edge less the second's. Of the four methods, the last is the result, and the only one that the check against measurements speaks of. The substrate only sets the lattice in the plane. Strain is positive under tension, against a lattice that in an alloy is interpolated linearly between calculated ones.", "barriers_from_the_first_layer_into_the_second_eV": {"r²SCAN": {"electrons": 1.348, "holes": -0.161}, "HSE06": {"electrons": 1.159, "holes": -0.175}, "dielectric-dependent hybrid": {"electrons": 1.359, "holes": 0.211}, "that hybrid with spin–orbit coupling": {"electrons": 1.371, "holes": 0.215}}, "calculated_alignment": "straddling (type I)", "layers": [{"material": "Ba₀.₅Sr₀.₅TiO₃", "is_an_ordered_model_of_an_alloy": true, "strains_along_the_cell_vectors_in_the_plane_percent": [0.0, 0.0], "principal_strains_in_the_plane_percent": [-0.0, -0.0], "strain_along_the_growth_percent": -0.02, "mean_bonds_A": {"Ti–O": 1.975}, "mean_B_O_B_angles_degrees": {"in the plane": 178.2, "across the plane": 180.0}, "electronic_permittivity_r2scan": 5.85, "share_of_exact_exchange": 0.171, "orbitals_of_the_edges_r2scan": {"valence": {"O 2p": 0.999}, "conduction": {"Ti 3d": 0.999}}, "gap_eV": {"r²SCAN": 2.213, "HSE06": 3.275, "dielectric-dependent hybrid": 3.302, "that hybrid with spin–orbit coupling": 3.286}, "structure_before_relaxing_A": {"symbols": ["O", "O", "O", "O", "O", "O", "O", "O", "O", "O", "O", "O", "Ti", "Ti", "Ti", "Ti", "Ba", "Sr", "Ba", "Sr"], "cell": [[5.586, 0.0, 0.0], [0.0, 5.586, 0.0], [0.0, 0.0, 7.9]], "positions": [[1.25685, 1.53615, -0.197495], [4.04985, 1.25685, 0.197495], [1.53615, 4.32915, -0.197495], [4.32915, 4.04985, 0.197495], [0.279307, 0.0, 1.975], [2.513693, 2.793, 1.975], [1.25685, 1.53615, 4.147495], [4.04985, 1.25685, 3.752505], [1.53615, 4.32915, 4.147495], [4.32915, 4.04985, 3.752505], [-0.279307, 0.0, 5.925], [3.072307, 2.793, 5.925], [0.0, 0.0, 0.0], [2.793, 2.793, 0.0], [0.0, 0.0, 3.95], [2.793, 2.793, 3.95], [2.793, 0.0, 1.975], [0.0, 2.793, 1.975], [2.793, 0.0, 5.925], [0.0, 2.793, 5.925]]}, "structure_after_relaxing_A": {"symbols": ["O", "O", "O", "O", "O", "O", "O", "O", "O", "O", "O", "O", "Ti", "Ti", "Ti", "Ti", "Ba", "Sr", "Ba", "Sr"], "cell": [[5.586, 0.0, 0.0], [0.0, 5.586, 0.0], [0.0, 0.0, 7.898296]], "positions": [[1.375028, 1.418006, 7.898141], [4.211375, 1.418339, 0.000289], [1.374625, 4.167661, 7.898007], [4.210972, 4.167994, 0.000155], [0.000126, -0.000227, 1.974574], [2.79262, 2.793185, 1.974574], [1.375028, 1.418006, 3.949303], [4.211375, 1.418339, 3.948859], [1.374625, 4.167661, 3.949437], [4.210972, 4.167994, 3.948993], [5.585874, 0.000227, 5.923722], [2.79338, 2.792815, 5.923722], [-0.0, -0.0, 0.0], [2.793, 2.793, 0.0], [-0.0, -0.0, 3.949148], [2.793, 2.793, 3.949148], [2.792958, -7.7e-05, 1.974574], [1.8e-05, 2.792976, 1.974574], [2.793042, 7.7e-05, 5.923722], [-1.8e-05, 2.793024, 5.923722]]}}, {"material": "YInO₃", "is_an_ordered_model_of_an_alloy": false, "strains_along_the_cell_vectors_in_the_plane_percent": [-1.59, -1.59], "principal_strains_in_the_plane_percent": [-1.59, -1.59], "strain_along_the_growth_percent": 2.86, "mean_bonds_A": {"In–O": 2.161}, "mean_B_O_B_angles_degrees": {"in the plane": 137.3, "across the plane": 134.0}, "electronic_permittivity_r2scan": 4.2, "share_of_exact_exchange": 0.238, "orbitals_of_the_edges_r2scan": {"valence": {"O 2p": 0.937, "In 4d": 0.059}, "conduction": {"O 2s": 0.272, "O 2p": 0.131, "In 5s": 0.338, "Y 4s": 0.011, "Y 5s": 0.248}}, "gap_eV": {"r²SCAN": 3.399, "HSE06": 4.259, "dielectric-dependent hybrid": 4.872, "that hybrid with spin–orbit coupling": 4.871}, "structure_before_relaxing_A": {"symbols": ["O", "O", "O", "O", "O", "O", "O", "O", "O", "O", "O", "O", "In", "In", "In", "In", "Y", "Y", "Y", "Y"], "cell": [[5.586, 0.0, 0.0], [0.0, 5.586, 0.0], [0.0, 0.0, 8.104349]], "positions": [[1.25685, 1.53615, -0.202611], [4.04985, 1.25685, 0.202611], [1.53615, 4.32915, -0.202611], [4.32915, 4.04985, 0.202611], [0.279297, 0.0, 2.026087], [2.513703, 2.793, 2.026087], [1.25685, 1.53615, 4.254785], [4.04985, 1.25685, 3.849564], [1.53615, 4.32915, 4.254785], [4.32915, 4.04985, 3.849564], [-0.279297, 0.0, 6.078262], [3.072297, 2.793, 6.078262], [0.0, 0.0, 0.0], [2.793, 2.793, 0.0], [0.0, 0.0, 4.052175], [2.793, 2.793, 4.052175], [2.793, 0.0, 2.026087], [0.0, 2.793, 2.026087], [2.793, 0.0, 6.078262], [0.0, 2.793, 6.078262]]}, "structure_after_relaxing_A": {"symbols": ["O", "O", "O", "O", "O", "O", "O", "O", "O", "O", "O", "O", "In", "In", "In", "In", "Y", "Y", "Y", "Y"], "cell": [[5.586, 0.0, 0.0], [0.0, 5.586, 0.0], [0.0, 0.0, 8.256443]], "positions": [[1.084603, 1.702861, 7.620559], [3.877603, 1.090139, 0.635884], [1.708397, 4.495861, 7.620559], [4.501397, 3.883139, 0.635884], [0.793806, 0.372671, 2.064111], [1.999194, 3.165671, 2.064111], [1.084603, 1.702861, 4.764106], [3.877603, 1.090139, 3.492338], [1.708397, 4.495861, 4.764106], [4.501397, 3.883139, 3.492338], [4.792194, -0.372671, 6.192332], [3.586806, 2.420329, 6.192332], [0.0, 0.0, -0.0], [2.793, 2.793, -0.0], [0.0, 0.0, 4.128222], [2.793, 2.793, 4.128222], [2.918946, -0.326556, 2.064111], [-0.125946, 2.466444, 2.064111], [2.667054, 0.326556, 6.192332], [0.125946, 3.119556, 6.192332]]}}], "superlattice": {"thicknesses_A": {"Ba₀.₅Sr₀.₅TiO₃": 21.7, "YInO₃": 26.8}, "atoms_held": [1, 3, 6, 8, 11, 14, 17, 20, 23, 26, 29, 31, 34, 36, 39, 42, 45, 48, 51, 53, 56, 59, 63, 66, 70, 73, 76, 79, 82, 85, 89, 92, 95, 98, 102, 105, 108, 111, 115, 118], "structure_before_relaxing_A": {"symbols": ["O", "O", "O", "O", "O", "O", "O", "O", "O", "O", "O", "O", "O", "O", "O", "O", "O", "O", "O", "O", "O", "O", "O", "O", "O", "O", "O", "O", "O", "O", "O", "O", "O", "Ti", "Ti", "Ti", "Ti", "Ti", "Ti", "Ti", "Ti", "Ti", "Ti", "Ti", "Ba", "Ba", "Ba", "Sr", "Sr", "Sr", "Ba", "Ba", "Sr", "Sr", "Sr", "O", "O", "O", "O", "O", "O", "O", "O", "O", "O", "O", "O", "O", "O", "O", "O", "O", "O", "O", "O", "O", "O", "O", "O", "O", "O", "O", "O", "O", "O", "O", "O", "O", "O", "O", "O", "O", "O", "O", "In", "In", "In", "In", "In", "In", "In", "In", "In", "In", "In", "In", "In", "Y", "Y", "Y", "Y", "Y", "Y", "Y", "Y", "Y", "Y", "Y", "Y", "Y"], "cell": [[5.586, 0.0, 0.0], [0.0, 5.586, 0.0], [0.0, 0.0, 48.553754]], "positions": [[1.375028, 1.418006, 48.553599], [1.375028, 1.418006, 7.898141], [1.375028, 1.418006, 15.796437], [4.211375, 1.418339, 7.898585], [4.211375, 1.418339, 15.796881], [1.374625, 4.167661, 48.553465], [1.374625, 4.167661, 7.898007], [1.374625, 4.167661, 15.796303], [4.210972, 4.167994, 7.898451], [4.210972, 4.167994, 15.796747], [0.000126, 5.585773, 1.974574], [0.000126, 5.585773, 9.87287], [0.000126, 5.585773, 17.771166], [2.79262, 2.793185, 1.974574], [2.79262, 2.793185, 9.87287], [2.79262, 2.793185, 17.771166], [1.375028, 1.418006, 3.949303], [1.375028, 1.418006, 11.847599], [1.375028, 1.418006, 19.745895], [4.211375, 1.418339, 3.948859], [4.211375, 1.418339, 11.847155], [4.211375, 1.418339, 19.745451], [1.374625, 4.167661, 3.949437], [1.374625, 4.167661, 11.847733], [1.374625, 4.167661, 19.746029], [4.210972, 4.167994, 3.948993], [4.210972, 4.167994, 11.847289], [4.210972, 4.167994, 19.745585], [5.585874, 0.000227, 5.923722], [5.585874, 0.000227, 13.822018], [2.79338, 2.792815, 5.923722], [2.79338, 2.792815, 13.822018], [2.79338, 2.792815, 21.720314], [0.0, 0.0, -0.0], [0.0, 0.0, 7.898296], [0.0, 0.0, 15.796592], [2.793, 2.793, 7.898296], [2.793, 2.793, 15.796592], [0.0, 0.0, 3.949148], [0.0, 0.0, 11.847444], [0.0, 0.0, 19.74574], [2.793, 2.793, 3.949148], [2.793, 2.793, 11.847444], [2.793, 2.793, 19.74574], [2.792958, 5.585923, 1.974574], [2.792958, 5.585923, 9.87287], [2.792958, 5.585923, 17.771166], [1.8e-05, 2.792976, 1.974574], [1.8e-05, 2.792976, 9.87287], [1.8e-05, 2.792976, 17.771166], [2.793042, 7.7e-05, 5.923722], [2.793042, 7.7e-05, 13.822018], [5.585982, 2.793024, 5.923722], [5.585982, 2.793024, 13.822018], [5.585982, 2.793024, 21.720314], [1.084603, 1.702861, 23.148541], [1.084603, 1.702861, 31.404984], [1.084603, 1.702861, 39.661427], [3.877603, 1.090139, 24.420309], [3.877603, 1.090139, 32.676752], [3.877603, 1.090139, 40.933195], [3.877603, 1.090139, 0.635884], [1.708397, 4.495861, 23.148541], [1.708397, 4.495861, 31.404984], [1.708397, 4.495861, 39.661427], [4.501397, 3.883139, 24.420309], [4.501397, 3.883139, 32.676752], [4.501397, 3.883139, 40.933195], [4.501397, 3.883139, 0.635884], [0.793806, 0.372671, 25.848536], [0.793806, 0.372671, 34.104979], [0.793806, 0.372671, 42.361422], [1.999194, 3.165671, 25.848536], [1.999194, 3.165671, 34.104979], [1.999194, 3.165671, 42.361422], [1.084603, 1.702861, 28.548531], [1.084603, 1.702861, 36.804974], [1.084603, 1.702861, 45.061417], [3.877603, 1.090139, 27.276763], [3.877603, 1.090139, 35.533206], [3.877603, 1.090139, 43.789649], [1.708397, 4.495861, 28.548531], [1.708397, 4.495861, 36.804974], [1.708397, 4.495861, 45.061417], [4.501397, 3.883139, 27.276763], [4.501397, 3.883139, 35.533206], [4.501397, 3.883139, 43.789649], [4.792194, 5.213329, 21.720314], [4.792194, 5.213329, 29.976757], [4.792194, 5.213329, 38.2332], [4.792194, 5.213329, 46.489643], [3.586806, 2.420329, 29.976757], [3.586806, 2.420329, 38.2332], [3.586806, 2.420329, 46.489643], [0.0, 0.0, 23.784425], [0.0, 0.0, 32.040868], [0.0, 0.0, 40.297311], [2.793, 2.793, 23.784425], [2.793, 2.793, 32.040868], [2.793, 2.793, 40.297311], [2.793, 2.793, -0.0], [0.0, 0.0, 27.912647], [0.0, 0.0, 36.16909], [0.0, 0.0, 44.425533], [2.793, 2.793, 27.912647], [2.793, 2.793, 36.16909], [2.793, 2.793, 44.425533], [2.918946, 5.259444, 25.848536], [2.918946, 5.259444, 34.104979], [2.918946, 5.259444, 42.361422], [5.460054, 2.466444, 25.848536], [5.460054, 2.466444, 34.104979], [5.460054, 2.466444, 42.361422], [2.667054, 0.326556, 21.720314], [2.667054, 0.326556, 29.976757], [2.667054, 0.326556, 38.2332], [2.667054, 0.326556, 46.489643], [0.125946, 3.119556, 29.976757], [0.125946, 3.119556, 38.2332], [0.125946, 3.119556, 46.489643]]}, "structure_after_relaxing_A": {"symbols": ["O", "O", "O", "O", "O", "O", "O", "O", "O", "O", "O", "O", "O", "O", "O", "O", "O", "O", "O", "O", "O", "O", "O", "O", "O", "O", "O", "O", "O", "O", "O", "O", "O", "Ti", "Ti", "Ti", "Ti", "Ti", "Ti", "Ti", "Ti", "Ti", "Ti", "Ti", "Ba", "Ba", "Ba", "Sr", "Sr", "Sr", "Ba", "Ba", "Sr", "Sr", "Sr", "O", "O", "O", "O", "O", "O", "O", "O", "O", "O", "O", "O", "O", "O", "O", "O", "O", "O", "O", "O", "O", "O", "O", "O", "O", "O", "O", "O", "O", "O", "O", "O", "O", "O", "O", "O", "O", "O", "O", "In", "In", "In", "In", "In", "In", "In", "In", "In", "In", "In", "In", "In", "Y", "Y", "Y", "Y", "Y", "Y", "Y", "Y", "Y", "Y", "Y", "Y", "Y"], "cell": [[5.586, 0.0, 0.0], [0.0, 5.586, 0.0], [0.0, 0.0, 48.553754]], "positions": [[1.11395, 1.551891, 48.046613], [1.375028, 1.418006, 7.898141], [1.344472, 1.397837, 15.763041], [4.211375, 1.418339, 7.898585], [4.180121, 1.428188, 15.845773], [1.625376, 4.506294, 48.00223], [1.374625, 4.167661, 7.898007], [1.326262, 4.15149, 15.753111], [4.210972, 4.167994, 7.898451], [4.162016, 4.158601, 15.838703], [0.10511, 5.657218, 1.924425], [0.000126, 5.585773, 9.87287], [0.101738, 5.568802, 17.774592], [2.62037, 2.784256, 2.023473], [2.79262, 2.793185, 9.87287], [2.624693, 2.808328, 17.791243], [1.361096, 1.393368, 4.01504], [1.375028, 1.418006, 11.847599], [1.329114, 1.436818, 19.986956], [4.182069, 1.430356, 3.916983], [4.211375, 1.418339, 11.847155], [4.144093, 1.29436, 19.565878], [1.311809, 4.161214, 3.993758], [1.374625, 4.167661, 11.847733], [1.653571, 4.354217, 20.097362], [4.178015, 4.179096, 3.897928], [4.210972, 4.167994, 11.847289], [4.386912, 4.026649, 19.549784], [5.553397, -0.000706, 5.924511], [5.585874, 0.000227, 13.822018], [2.802756, 2.797028, 5.930395], [2.79338, 2.792815, 13.822018], [3.246187, 2.580852, 21.607615], [-0.106009, 0.00561, -0.115039], [0.0, 0.0, 7.898296], [0.057533, 0.008882, 15.81292], [2.793, 2.793, 7.898296], [2.827577, 2.808347, 15.808304], [0.042112, -0.053885, 3.940691], [0.0, 0.0, 11.847444], [-0.069398, 0.121468, 19.805409], [2.821289, 2.736389, 3.940765], [2.793, 2.793, 11.847444], [2.899158, 2.941968, 19.794655], [2.779794, 5.533524, 1.997888], [2.792958, 5.585923, 9.87287], [2.7831, 5.601084, 17.755461], [0.030187, 2.719702, 2.101935], [1.8e-05, 2.792976, 9.87287], [0.018944, 2.791494, 17.688771], [2.797424, -0.014313, 5.932162], [2.793042, 7.7e-05, 13.822018], [5.593868, 2.773784, 5.95403], [5.585982, 2.793024, 13.822018], [5.669974, 3.004808, 21.673848], [1.29601, 1.567981, 23.120323], [1.084603, 1.702861, 31.404984], [1.094068, 1.704209, 39.656132], [4.041821, 1.140194, 24.381142], [3.877603, 1.090139, 32.676752], [3.896895, 1.109088, 40.933294], [3.947426, 0.991987, 0.011663], [1.942812, 4.586427, 23.24016], [1.708397, 4.495861, 31.404984], [1.707386, 4.495388, 39.654556], [4.608753, 3.864293, 24.333381], [4.501397, 3.883139, 32.676752], [4.500771, 3.898229, 40.925113], [4.71216, 3.858629, 0.140713], [0.864883, 0.384462, 25.875745], [0.793806, 0.372671, 34.104979], [0.829836, 0.398078, 42.363532], [2.032643, 3.183181, 25.83825], [1.999194, 3.165671, 34.104979], [1.991629, 3.186607, 42.358693], [1.098187, 1.707521, 28.543247], [1.084603, 1.702861, 36.804974], [1.122125, 1.688184, 45.144465], [3.907359, 1.116646, 27.225668], [3.877603, 1.090139, 35.533206], [3.925195, 1.119302, 43.774703], [1.689005, 4.473975, 28.582094], [1.708397, 4.495861, 36.804974], [1.725334, 4.49149, 45.11671], [4.488534, 3.92426, 27.212624], [4.501397, 3.883139, 35.533206], [4.495982, 3.926421, 43.764268], [5.018298, 5.515681, 21.655205], [4.7886, 5.214901, 29.967664], [4.792194, 5.213329, 38.2332], [4.925027, 5.282987, 46.501441], [3.595338, 2.421814, 29.964261], [3.586806, 2.420329, 38.2332], [3.557494, 2.495651, 46.395983], [0.148361, -0.029108, 23.810542], [0.0, 0.0, 32.040868], [0.013831, 0.007487, 40.299141], [2.819257, 2.783624, 23.815435], [2.793, 2.793, 32.040868], [2.793172, 2.800605, 40.295819], [2.873561, 2.850847, -0.120512], [0.014229, 0.004918, 27.904921], [0.0, 0.0, 36.16909], [0.054365, 0.007113, 44.416579], [2.808301, 2.807962, 27.899024], [2.793, 2.793, 36.16909], [2.777658, 2.801712, 44.396252], [2.985103, 5.280769, 25.752083], [2.918946, 5.259444, 34.104979], [2.958823, 5.273146, 42.366046], [5.485498, 2.465496, 25.849001], [5.460054, 2.466444, 34.104979], [5.446135, 2.479965, 42.358757], [2.71174, 0.334523, 21.650291], [2.665102, 0.328059, 29.97323], [2.667054, 0.326556, 38.2332], [2.704829, 0.343072, 46.539709], [0.141391, 3.124002, 29.978256], [0.125946, 3.119556, 38.2332], [0.124884, 3.11284, 46.582527]]}}, "run_times": ["r²SCAN relaxation of a strained layer in the DFT code, 4 runs (20 atoms): 30 to 87 s each on 16 vCPUs (Intel Xeon).", "r²SCAN bands and permittivity of a strained layer in the DFT code, 2 runs (20 atoms): 57 to 97 s each on 16 vCPUs (AMD EPYC, Intel Xeon).", "r²SCAN, HSE06, dielectric-dependent hybrid and spin–orbit levels of a strained layer in the DFT code, 2 runs (20 atoms): 161 to 173 s each on 16 vCPUs (AMD EPYC, Intel Xeon).", "r²SCAN relaxation of the superlattice (120 atoms): 328 s on 16 vCPUs (AMD EPYC)."]}